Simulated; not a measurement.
{"formula": "RbCl4F", "space_group": "C2/c", "property": "effective masses", "method": {"name": "r²SCAN+rVV10 without spin–orbit coupling or phonons, as the bare bands' conductivity masses, averaged over each edge's carriers at 300 K", "program": "The DFT code and BoltzTraP2 26.3.1", "known_error": "We have no test on bands as narrow as its holes', whose masses depend strongly on the functional, and whose real carriers often hop as small polarons, while in our tests the electrons' masses of 12 semiconductors were 8% off HSE06's."}, "notes": ["A carrier's mass is the harmonic mean over directions.", "The distance to the next band is the least at one k-point, among the states within 0.1 eV of the edge.", "Coordinates of k are in the reciprocal axes of the conventional cell.", "The remaining notes are on the crystal's structure and ground state.", "The gap of a halide in r²SCAN+rVV10 is typically 25 to 35% too narrow, by our tests."], "caution": "The crystal's structure or ground state is in some doubt; see the notes after the results.", "structure": {"cell": {"a": 4.893, "b": 11.74, "c": 11.044, "beta": 95.6}, "sites": [["Rb", "4e", 0, 0.1826, 0.25], ["Cl", "8f", 0.023, 0.1837, 0.9339], ["Cl", "8f", 0.2413, 0.0594, 0.6447], ["F", "4e", 0, 0.5677, 0.25]], "relaxed_in": "r²SCAN+rVV10", "starting_structure": "a calculated one from the Alexandria database"}, "values": {"electron_mass_mₑ": 1.3, "electron_masses_by_direction_mₑ": {"at 32° from [101]": 0.58, "along b": 2.5, "at 10° from [10−1]": 10}, "electron_density_of_states_mass_mₑ": 2.1, "effective_density_of_conduction_states_at_300_K_per_cm3": 7.7e+19, "conduction_bottom_at": "zone-boundary point k = (0, 1, 0)", "distance_to_the_next_conduction_band_eV": 0.29, "hole_mass_mₑ": 5.1, "hole_masses_by_direction_mₑ": {"at 12° from the normal to the bc plane": 2.4, "across that direction": 11}, "hole_density_of_states_mass_mₑ": 13, "effective_density_of_valence_states_at_300_K_per_cm3": 1.2e+21, "valence_top_at": "Γ", "distance_to_the_next_valence_band_eV": 0.0}, "ground_state": {"method": "r²SCAN+rVV10", "program": "dft", "energy_above_hull_meV_per_atom": 36, "magnetic_order": "none"}, "notes_on_the_results": {"notes": ["The remaining notes are on the crystal's structure and ground state.", "The crystal's relaxation began in space group P-1 with 12 atoms in the primitive cell, and ended within 0.03 Å of the higher symmetry of space group C2/c.", "The crystal's strongest bonds, judged by their lengths, formed layers before its relaxation, and now form a three-dimensional network."]}, "run_times": {"this_property": ["r²SCAN+rVV10 single point with band energies, 5 runs (12 atoms, 32 k-points): from 9 s (bands at 99 k-points) to 30 s (bands at 301 k-points) on 16 vCPUs, summing to 82 s.", "BoltzTraP2, band interpolation and Boltzmann transport (12 atoms, 8 bands, 628 irreducible k-points): 12 s on 4 vCPUs (AMD EPYC).", "Together these used 23 vCPU-minutes."]}}